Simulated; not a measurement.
{"formula": "YBO2Se", "space_group": "Cmc2_1", "property": "lattice thermal conductivity", "of": {"temperature_K": 300}, "method": {"name": "the phonons' Boltzmann equation with three-phonon, four-phonon and isotope scattering, and wave-like tunnelling between branches, on forces from r²SCAN", "program": "The DFT code, and phono3py 4.13, with our own scripts for the force constants, the four-phonon rates and the isotopes' scattering", "known_error": "In our test of r²SCAN near 300 K on 44 crystals that are bonded in three dimensions, it lay typically 13% above single crystals' measured values and 50% above polycrystals', and one in ten was off by a factor of 2. Our first tests had four-phonon rates from the quartic constants alone. With this record's method, on r²SCAN's or r²SCAN+rVV10's forces from the DFT code, 68 crystals' conductivities near 300 K lay a median of 12% above their measured values, and missed them by a factor of 1.3 on average. Most of those have no molecular ion."}, "notes": ["The crystal is taken as perfectly ordered, and any mixing of its elements on one kind of site, as in a solid solution, would usually lower the conductivity, and greatly if their masses differ widely.", "The conductivity is a mean over directions, for the perfect lattice as it is at 0 K, whether or not that survives to this temperature.", "The force constants were fitted to the forces in 142 randomly displaced supercells, with Born charges found by perturbation theory with r²SCAN.", "The strongest bonds set the cubic forces' share, which says little of a loosely held atom.", "The carriers' medians are weighted by the heat that each mode carries, and that of the free path needn't be the product of the other two. These medians follow whichever modes still carry the heat, so more scattering can raise them.", "The carriers' speed along a direction is only its part that way, and the figures that name no direction are of the mean.", "Branches are counted from the lowest at each wavevector.", "The phonons' mesh has 990 wavevectors, and a listed mode's share of the heat is that of all its equivalent wavevectors together. The modes nearest Γ also stand for the longer waves that the mesh misses, so their shares, and those of the lowest frequencies, depend on the mesh.", "Tunnelling between branches is in the conductivity, and is left out of the shares of the heat and of the medians.", "The grains' walls are taken to scatter every phonon. The values by axis within one grain have the bulk crystal's tunnelling.", "An element's sites are numbered in the order in which the structure lists them.", "Wavevectors q are in the reciprocal axes of the conventional cell. After ≡ comes the shortest equivalent one.", "The remaining notes are on the crystal's structure and ground state.", "The gap in r²SCAN is typically 20 to 30% too narrow, by our tests."], "caution": "Some of these results are doubtful; see the notes after them.", "values": {"conductivity_W_per_m_K": 5.1, "conductivity_by_axis_W_per_m_K": {"a": 4.3, "b": 1.8, "c": 9.2}, "isotopically_pure_conductivity_W_per_m_K": 5.2, "conductivity_in_100_nm_grains_W_per_m_K": 4.0, "conductivity_by_axis_within_one_100_nm_grain_W_per_m_K": {"a": 2.8, "b": 1.4, "c": 8.0}, "frequency_below_which_heat_is_carried_in_100_nm_grains_cm-1": {"50%": 111, "90%": 679}, "percent_of_heat_by_the_lowest_three_branches_in_100_nm_grains": 42, "lattice_thermal_diffusivity_mm2_per_s": 3.4, "isochoric_heat_capacity_MJ_per_m3_K": 1.5, "heat_carriers": {"median_free_path_nm": null, "median_speed_km_per_s": 3.3, "median_lifetime_ps": null, "percent_of_heat_capacity_that_carries_half_the_heat": null}, "heat_carriers_along_the_best_direction": {"median_speed_km_per_s": 3.7, "median_lifetime_ps": null, "percent_of_heat_capacity_that_carries_half_the_heat": null}, "heat_carriers_along_the_worst_direction": {"median_speed_km_per_s": 2.1, "median_lifetime_ps": null, "percent_of_heat_capacity_that_carries_half_the_heat": null}, "frequency_below_which_heat_is_carried_cm-1": {"50%": 82, "90%": 657}, "percent_of_heat_by_frequency_cm-1": {"0 to 100": 55, "100 to 200": 13, "200 to 300": 4, "300 to 400": 1, "400 to 500": 9, "500 to 600": 2, "600 to 700": 8, "700 to 800": 2, "800 to 900": 2, "over 900": 4}, "percent_of_heat_by_branch": {"1": 17, "2": 23, "3": 12, "4": 2, "5": 2, "6": 2, "7 to 30": 41}, "modes_that_carry_the_most_heat": [{"branch": 2, "at": "q = (1/11, 0, 0)", "equivalent_wavevectors": 2, "frequency_cm-1": 12, "speed_km_per_s": 2.2, "lifetime_ps": null, "percent_of_heat": null}, {"branch": 2, "at": "q = (1/11, 1/3, 1/15)", "equivalent_wavevectors": 8, "frequency_cm-1": 33, "speed_km_per_s": 4.5, "lifetime_ps": null, "percent_of_heat": null}, {"branch": 3, "at": "q = (1/11, 1/3, 1/15)", "equivalent_wavevectors": 8, "frequency_cm-1": 50, "speed_km_per_s": 5.2, "lifetime_ps": null, "percent_of_heat": null}, {"branch": 1, "at": "q = (1/11, 2/3, 1/15)", "equivalent_wavevectors": 8, "frequency_cm-1": 35, "speed_km_per_s": 4.9, "lifetime_ps": null, "percent_of_heat": null}, {"branch": 3, "at": "q = (1/11, 1/3, 0)", "equivalent_wavevectors": 4, "frequency_cm-1": 35, "speed_km_per_s": 4.4, "lifetime_ps": null, "percent_of_heat": null}, {"branch": 1, "at": "q = (1/11, 1/3, 2/15)", "equivalent_wavevectors": 8, "frequency_cm-1": 39, "speed_km_per_s": 4.0, "lifetime_ps": null, "percent_of_heat": null}, {"branch": 3, "at": "q = (1/11, 0, 0)", "equivalent_wavevectors": 2, "frequency_cm-1": 31, "speed_km_per_s": 5.5, "lifetime_ps": null, "percent_of_heat": null}, {"branch": 1, "at": "q = (1/11, 0, 1/15)", "equivalent_wavevectors": 4, "frequency_cm-1": 20, "speed_km_per_s": 3.6, "lifetime_ps": null, "percent_of_heat": null}], "heat_capacity_weighted_anharmonic_linewidth_percent_of_frequency": 1.9, "cubic_forces_at_classical_thermal_displacements_percent_of_harmonic": 13, "four_phonon_percent_of_heat_carrying_phonons_scattering": 14, "tunnelling_percent_of_conductivity": 3}, "structure": {"cell": {"a": 5.635, "b": 16.49, "c": 4.18}, "sites": [["Y", "4a", 0, 0.1805, 0], ["B", "4a", 0, 0.0403, 0.4118], ["O", "4a", 0, 0.0315, 0.0808], ["O", "4a", 0, 0.116, 0.5155], ["Se", "4a", 0, 0.31, 0.5076]], "relaxed_in": "r²SCAN", "starting_structure": "a calculated one from the Open Quantum Materials Database"}, "ground_state": {"method": "r²SCAN", "program": "dft", "energy_above_hull_meV_per_atom": 0, "magnetic_order": "none"}, "notes_on_the_results": {"notes": ["The isotopes' scattering is by Tamura's formula, with each atom's density of modes from our own sum over 33,333 wavevectors, in place of phono3py's widths.", "The four-phonon rates are our own sum of the golden rule. Beside the quartic constants, their amplitude has the cubic ones in second order, which cancel much of the quartic term where stiff bonds swing.", "Resonances, which the three-phonon rates already count, are subtracted from the four-phonon ones, and a rate that then falls below zero is set to zero.", "The conductivity along b may not be converged, since the mesh of phonons has no more wavevectors along b than the coarser one that checks it.", "In a piezoelectric crystal single modes' lifetimes are sensitive to the dynamical quadrupoles, which are left out. So the listed modes have no lifetimes or shares of the heat, and only the speed is given for the carriers.", "The conductivity would be 28% higher without four-phonon scattering, and 5% lower in the relaxation-time approximation. The rise without four-phonon scattering is more than those collisions' share suggests, partly since it rests on modes with little other scattering, which are sampled coarsely.", "Our own correction for the longest sound waves, which phono3py's mesh samples poorly, gives 6% of the conductivity.", "Tunnelling isn't calculated again for the mean values without four-phonon scattering, with one isotope of each element and in grains, but is held at 0.16 W/(m K).", "By the fitted force constants, the lowest optical mode at Γ is 80 cm⁻¹, moving the atoms mostly along a, with 66% of its kinetic energy on O (66% on O1) and 21% on B; and the lowest mode of the waves that double the cell, at the zone-boundary point q = (1, 0, 0) ≡ (0, 1, 0), is 5 cm⁻¹, moving the atoms mostly along a, with 49% of its kinetic energy on Y and 41% on Se. Under 40 cm⁻¹ the fit can be off by tens of cm⁻¹, and can hide a weak instability.", "In its harmonic spectrum, by frozen waves, a mode at Γ or on the zone's boundary is too soft, beside the calculation's noise, to be sure of its frequency or that it's real."]}, "run_times": {"this_property": ["Drawing of randomly displaced supercells: 2 s on 4 vCPUs (Intel Xeon).", "r²SCAN single point, 134 runs: from 8 s (30 atoms, 6 k-points) to 25 s (40 atoms, 2×2×2 k-mesh) on 4 vCPUs (AMD EPYC), summing to 35 min.", "r²SCAN single point, 12 runs (50 atoms): from 7 s to 12 s (both of those: 6 k-points) on 16 vCPUs (AMD EPYC), summing to 1.8 min.", "r²SCAN DFPT permittivity and Born charges with their ground state (10 atoms, 48 k-points, further k-points of its own for the field's response): 17 s on 16 vCPUs (AMD EPYC).", "phono3py and our own script, phonon Boltzmann transport with three-phonon scattering and randomly sampled four-phonon processes, after a fit of force constants to given forces (10 atoms, 990 three-phonon q-points): 14 min on 16 vCPUs (AMD EPYC).", "Together these used 6.7 vCPU-hours."]}}